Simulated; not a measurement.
{"formula": "C10H16BrN3", "space_group": "Cc", "property": "effective masses", "method": {"name": "r²SCAN+rVV10 without spin–orbit coupling or phonons, as the bare bands' conductivity masses, averaged over each edge's carriers at 300 K", "program": "The DFT code and BoltzTraP2 26.3.1"}, "notes": ["A carrier's mass is the harmonic mean over directions.", "The distance to the next band is the least at one k-point, among the states within 0.1 eV of the edge.", "A density-of-states mass gives the effective density of states at 300 K, and can lie under the conductivity mass where a band isn't parabolic.", "Values are capped at 50 mₑ. A heavier mass is only rough, and the interpolation's noise can make it far too light.", "Coordinates of k are in the reciprocal axes of the conventional cell.", "The remaining notes are on the crystal's structure and ground state.", "In a crystal of molecules, the gap in r²SCAN+rVV10 was typically 35 to 45% narrower than by G₀W₀ in our tests."], "structure": {"cell": {"a": 10.169, "b": 11.779, "c": 10.255, "beta": 109.04}, "sites": [["C", "4a", 0, 0.0032, 0], ["C", "4a", 0.0214, 0.1658, 0.8118], ["C", "4a", 0.1217, 0.0672, 0.0294], ["C", "4a", 0.1308, 0.1489, 0.9339], ["C", "4a", 0.2275, 0.1231, 0.2798], ["C", "4a", 0.2398, 0.0497, 0.1615], ["C", "4a", 0.3538, 0.1082, 0.4078], ["C", "4a", 0.3899, 0.4795, 0.3787], ["C", "4a", 0.4005, 0.3986, 0.284], ["C", "4a", 0.4256, 0.1818, 0.646], ["H", "4a", 0.0314, 0.2281, 0.7376], ["H", "4a", 0.0427, 0.4553, 0.1267], ["H", "4a", 0.0782, 0.3996, 0.2915], ["H", "4a", 0.1333, 0.1, 0.3032], ["H", "4a", 0.2178, 0.2124, 0.2486], ["H", "4a", 0.2258, 0.1983, 0.9549], ["H", "4a", 0.2435, 0.0396, 0.6924], ["H", "4a", 0.2653, 0.2426, 0.4922], ["H", "4a", 0.2959, 0.4699, 0.8577], ["H", "4a", 0.3382, 0.0697, 0.1447], ["H", "4a", 0.318, 0.3057, 0.7041], ["H", "4a", 0.3155, 0.387, 0.1881], ["H", "4a", 0.3597, 0.0202, 0.4435], ["H", "4a", 0.4494, 0.1261, 0.3841], ["H", "4a", 0.4549, 0.2438, 0.8381], ["H", "4a", 0.4925, 0.4392, 0.073], ["N", "4a", 0.0325, 0.3903, 0.188], ["N", "4a", 0.3434, 0.1844, 0.5154], ["N", "4a", 0.4027, 0.2545, 0.7361], ["Br", "4a", 0.0963, 0.368, 0.5387]], "relaxed_in": "r²SCAN+rVV10", "starting_structure": "a measured one from the Crystallography Open Database"}, "values": {"electron_mass_mₑ": 6.3, "electron_masses_by_direction_mₑ": {"along c": 2.2, "normal to the bc plane": "over 50", "along b": "over 50"}, "electron_density_of_states_mass_mₑ": 9.6, "effective_density_of_conduction_states_at_300_K_per_cm3": 7.4e+20, "conduction_bottom_at": "zone-boundary point k = (0.5, 0.5, 0)", "distance_to_the_next_conduction_band_eV": 0.03, "hole_mass_mₑ": 12, "hole_masses_by_direction_mₑ": {"at 9° from c": 8.6, "along b": 14, "at 9° from the normal to the bc plane": 17}, "hole_density_of_states_mass_mₑ": 7.1, "effective_density_of_valence_states_at_300_K_per_cm3": 4.7e+20, "valence_top_at": "zone-boundary point k = (0, 1, 0)", "distance_to_the_next_valence_band_eV": 0.0}, "ground_state": {"method": "r²SCAN+rVV10", "program": "dft", "energy_above_hull_meV_per_atom": 100, "magnetic_order": "none"}, "notes_on_the_results": {"notes": ["Electrons, whose edge lies at the zone-boundary point k = (0.5, 0.5, 0): 2.24 mₑ along c, 53 normal to the bc plane and 120 along b, with a harmonic mean of 6.34. Their density-of-states mass, with all bands and valleys, is 9.58 mₑ. At the edge's own wavevector, the next band lies 0.16 eV higher. Among the states within 0.1 eV of the edge, that vertical distance falls to about 0.03 eV."], "on_the_method": {"known_error": "We have no test on crystals of molecules or on bands as narrow as its electrons' and holes', whose masses depend strongly on the functional, and whose real carriers often hop as small polarons."}}, "run_times": {"this_property": ["r²SCAN+rVV10 single point with band energies, 5 runs (60 atoms, 18 k-points): from 18 s (bands at 32 k-points) to 2.2 min (bands at 320 k-points) on 16 vCPUs (AMD EPYC), summing to 5.8 min.", "BoltzTraP2, band interpolation and Boltzmann transport (60 atoms, 12 bands, 252 irreducible k-points): 5 s on 4 vCPUs (AMD EPYC).", "Together these used 93 vCPU-minutes."]}}